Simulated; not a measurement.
{"formula": "VNiSb", "space_group": "P4/nmm", "property": "altermagnetism and spin splitting", "method": {"name": "r²SCAN", "program": "dft", "known_error": "Its classing of a given order agreed with a second analysis for all 137 antiferromagnets in our tests, so it is as sure as the calculated order and structure."}, "notes": ["In the calculated order, spins are opposed in all of the V–V pairs at 2.67 Å and in none at 3.77 Å. The real crystal's pattern can be another.", "The values leave out spin–orbit coupling.", "The remaining notes are on the crystal's structure and ground state.", "r²SCAN can give a metal moments that are too large, or that the real one lacks, and can choose the wrong order."], "values": {"is_altermagnet": false, "largest_spin_moment_within_a_sphere_μB": 1.43}, "structure": {"origin_choice": 2, "cell": {"a": 3.774, "c": 6.558}, "sites": [["V", "2a", 0.75, 0.25, 0], ["Ni", "2c", 0.25, 0.25, 0.2831], ["Sb", "2c", 0.25, 0.25, 0.6797]], "relaxed_in": "r²SCAN", "starting_structure": "a calculated one from the Alexandria database"}, "ground_state": {"method": "r²SCAN", "program": "dft", "energy_above_hull_meV_per_atom": 6, "magnetic_order": "antiferromagnetic"}, "notes_on_the_results": {"notes": ["It isn't an altermagnet, since a translation takes one spin's atoms to the other's, which makes the two spins' bands the same at every k-point. None of the orders that were searched is one."]}}